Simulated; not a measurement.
{"formula": "CuAl", "space_group": "Pmma", "property": "surface energy and work function", "of": {"face": "(1 0 0)", "termination": "CuAl, with CuAl at 2.14 Å beneath it as cut"}, "method": {"name": "r²SCAN on a slab", "program": "dft", "known_error": "In our r²SCAN tests, work functions were 0.2 eV too low on average and up to 0.7 (37 faces of 16 crystals), and five elements' mean surface energies within 21% of measurement; compounds' are untested."}, "notes": ["The surface stress is rough: in our test on one face of a metal, it went from 0.8 to 1.9 N/m with the mesh and the thickness.", "The cut breaks 33.0 Cu–Al (2.60 Å), 8.3 Al–Al (2.77 Å) and 8.3 Cu–Cu (2.70 Å) bonds per nm², for the two new faces together.", "The slab is bare and stoichiometric. A learned potential (PET-OMat) chose its cut and starting positions, from which r²SCAN relaxed it. A reconstruction may have been missed, and no other thickness was tried."], "caution": "The crystal's structure or ground state is in some doubt; see the notes after the results.", "values": {"surface_energy_J_per_m2": 0.89, "work_function_eV": 4.53, "tensile_surface_stress_averaged_over_directions_N_per_m": 3.2, "outer_atoms_move_out_from_slab_middle_A": {"Cu": -0.04, "Al": 0.05}}, "structure": {"cell": {"a": 4.291, "b": 2.718, "c": 4.456}, "sites": [["Cu", "2e", 0.25, 0, 0.1839], ["Al", "2f", 0.25, 0.5, 0.6958]], "relaxed_in": "r²SCAN", "starting_structure": "a calculated one from the Alexandria database", "slab": {"atoms": 16, "thickness_A": 17.2, "surface_cell": {"a": 2.72, "b": 4.46, "gamma": 90.0}}}, "ground_state": {"method": "r²SCAN", "program": "dft", "energy_above_hull_meV_per_atom": 36, "magnetic_order": "none"}, "notes_on_the_results": {"notes": ["The remaining notes are on the crystal's structure and ground state.", "The crystal lies 36 meV per atom above another structure of this formula, a measured one (COD 9017528) in space group C2/m."]}, "run_times": {"this_property": ["The learned potential PET-OMat, first guess at the structure, which DFT may not use (4 atoms): 12 s on 4 vCPUs (AMD EPYC).", "The learned potential PET-OMat, screening and relaxations of candidate slabs, 3 runs (at most 112 atoms): from 18 s (1 face) to 1.9 min (12 faces) on 16 vCPUs, summing to 2.7 min.", "r²SCAN relaxation in a fixed cell, 4 runs (cell with vacuum): from 12 s (16 atoms, 126 k-points, 4 steps) to 22 s (20 atoms, 84 k-points, 4 steps) on 16 vCPUs (AMD EPYC), summing to 65 s.", "r²SCAN single point, 4 runs (cell with vacuum): from 16 s (16 atoms, 260 k-points) to 23 s (20 atoms, 180 k-points) on 16 vCPUs (AMD EPYC), summing to 78 s.", "r²SCAN single point, 3 runs (4 atoms): from 18 s (3,900 k-points) to 31 s (3,780 k-points) on 4 vCPUs (AMD EPYC), summing to 69 s.", "Together these used 86 vCPU-minutes.", "These runs were for 4 cuts of its faces together."]}}